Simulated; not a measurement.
{"formula": "Ca2B5O9Br", "space_group": "Pnn2", "property": "orbital make-up of the electronic states", "method": {"name": "r²SCAN, with Löwdin's projections of the states", "program": "our DFT code", "known_error": "In our tests on 61 crystals, our DFT code and VASP agreed within 0.05 eV on a centre and 1 point on a share nine times in ten, but another choice of orbitals often changes a share by 10 to 60% of itself, and typically moves a centre by 0.1 eV, or by 0.3 for an early metal's d and 0.7 for a metal's p."}, "notes": ["Our DFT code projects the states on free atoms' orbitals, made orthogonal by Löwdin's method, and our own script averages over energy, so counts and shares are approximate.", "A shell's centre is the mean energy of the middle 80% of its filled states, over all its element's atoms, and its marks are the means around their 10% and 90% points. Its count includes its share of the bonds, so a formally empty shell has one too.", "What a shell has below the lowest energy that is counted, as in the 2s bands of N, O and F, is left out, so its count can be short.", "Energies are from the valence-band top, and states are counted down to −12 eV. A shell may have gaps between its marks, so its centre is a mean and needn't be a level. Weight in a distant band can pull a mark far out, and the centre too.", "The shares of the highest filled and the lowest empty state are means over any states that are degenerate with them. Those within 0.3 eV can differ, since a flatter band nearby can outweigh that state.", "The empty d shell of Ca is projected on for the shares, and not for the counts.", "The d shell of Ca is wide enough to take in part of the neighbours' states, so its weight in the filled states can be too high.", "These states are calculated without spin–orbit coupling, which would split Br 4p.", "The remaining notes are on the crystal's structure and ground state.", "The gap in r²SCAN is typically 20 to 30% too narrow, by our tests."], "caution": "Some of these results are doubtful; see the notes after them.", "structure": {"cell": {"a": 11.272, "b": 11.417, "c": 6.269}, "sites": [["Ca", "4c", 0.0364, 0.2476, 0], ["Ca", "4c", 0.2456, 0.4662, 0.332], ["B", "4c", 0.0159, 0.7672, 0.4555], ["B", "4c", 0.1812, 0.7269, 0.6917], ["B", "4c", 0.2067, 0.1916, 0.5182], ["B", "4c", 0.2244, 0.8053, 0.3318], ["B", "4c", 0.2465, 0.5265, 0.7909], ["O", "4c", 0.0516, 0.7396, 0.6562], ["O", "4c", 0.0961, 0.7859, 0.2958], ["O", "4c", 0.0996, 0.2287, 0.3954], ["O", "4c", 0.1951, 0.7523, 0.9146], ["O", "4c", 0.2023, 0.2111, 0.7447], ["O", "4c", 0.2169, 0.6062, 0.6348], ["O", "4c", 0.2197, 0.0613, 0.4897], ["O", "4c", 0.2399, 0.4138, 0.7229], ["O", "4c", 0.2486, 0.8119, 0.5619], ["Br", "2a", 0, 0, 0.9242], ["Br", "2b", 0, 0.5, 0.1584]], "relaxed_in": "r²SCAN", "starting_structure": "a measured one from the Crystallography Open Database"}, "values": {"filled_shells": {"B 2p": {"electrons_per_atom": 1.1, "centre_eV": -5.13, "lower_mark_eV": -7.6, "upper_mark_eV": -2.4}, "O 2p": {"electrons_per_atom": 5.0, "centre_eV": -3.01, "lower_mark_eV": -7.2, "upper_mark_eV": -0.5}, "Br 4p": {"electrons_per_atom": 5.7, "centre_eV": -1.25, "lower_mark_eV": -2.2, "upper_mark_eV": -0.6}}, "shares_within_0.3_eV_of_the_valence_band_top_percent": {"O 2p": 94, "Br 4p": 3, "Ca 3d": 1, "B 2p": 1, "the rest": 2}, "shares_within_0.3_eV_of_the_conduction_band_bottom_percent": {"Ca 3d": 28, "O 2p": 2, "B 2p": 2, "Br 4p": 1, "the rest": 67}, "shares_of_the_highest_filled_state_percent": {"O 2p": 95, "Br 4p": 2, "Ca 3d": 1, "B 2p": 1, "the rest": 1}, "shares_of_the_lowest_empty_state_percent": {"Ca 3d": 21, "O 2p": 1, "B 2p": 1, "the rest": 77}}, "ground_state": {"method": "r²SCAN", "program": "our DFT code", "energy_above_hull_meV_per_atom": 0, "magnetic_order": "none"}, "notes_on_the_results": {"notes": ["The rest of the states lies in shells that aren't named, such as most elements' outer s, or in no orbital, as between the atoms. At the conduction-band bottom it is so large that the named shells are a poor description. Most metals' empty p shells aren't projected on, so their neighbours' counts and shares take in part of that weight."]}, "run_times": {"this_property": ["Our DFT code, r²SCAN single point with density of states, 2 runs (68 atoms, 36 k-points, 225-point k-mesh for the density of states): 4.8 to 5.2 min each on 16 vCPUs (AMD EPYC).", "Of these, the runs added for the analysis of the shells (methods run: r²SCAN) used 83 vCPU-minutes.", "Of these, the runs added for the analysis of the band edges (methods run: r²SCAN) used 77 vCPU-minutes.", "A calculation may also rest on runs that weren't added for it."]}}